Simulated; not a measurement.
{"formula": "Na2BaMn(PO4)2", "space_group": "P-3m1", "property": "magnetic ground state among collinear orders", "method": {"name": "r²SCAN+U (U = 1.7 eV on Mn)", "program": "dft", "known_error": "On oxides and halides with a U in our tests, it told rightly whether a magnet has a net moment or is an antiferromagnet in 158 of 184, missed measured ordered moments by 0.3 μB on average, and gave an order to 10 of 11 that really have none. Its competing phases and elements may have used one too. Put on one zero, their energies agreed within 0.13 meV per atom in nine of ten, but about one magnetic run in fifty ended in another state."}, "notes": ["The moments are spins alone, and a site's is that within a sphere whose radius is about 0.4 of its atom's shortest bond.", "In our tests on oxides of divalent Mn or Ni, the gap in r²SCAN with a U was mostly too narrow, by up to 1.8 eV.", "The nearest spins form triangles, whose three spins can't all be opposed. So a non-collinear order, which this search leaves out, may be lower."], "caution": "Some of these results are doubtful; see the notes after them.", "structure": {"cell": {"a": 5.415, "c": 7.047}, "sites": [["Na", "2d", "1/3", "2/3", 0.3164], ["Ba", "1a", 0, 0, 0], ["Mn", "1b", 0, 0, 0.5], ["P", "2d", "1/3", "2/3", 0.7681], ["O", "2d", "1/3", "2/3", 0.9846], ["O", "6i", 0.1794, 0.8206, 0.6898]], "relaxed_in": "r²SCAN+U (U = 1.7 eV on Mn)", "starting_structure": "a calculated one from the Open Quantum Materials Database"}, "values": {"magnetic_order": "antiferromagnetic", "kind_of_order_is_decided_in_this_method": true, "net_moment_μB_per_formula_unit": 0.0, "site_moments_μB": {"Mn": [4.27, -4.27]}, "list_of_orders": [{"order": "the ground state's order (spins opposed in 2/3 of the Mn–Mn pairs at 5.41 Å and none at 7.05 Å)", "energy_meV_per_magnetic_atom": -2.2}, {"order": "spins opposed in 2/3 of the Mn–Mn pairs at 5.41 Å and all at 7.05 Å", "energy_meV_per_magnetic_atom": -2.2}, {"order": "spins opposed in none of the Mn–Mn pairs at 5.41 Å and all at 7.05 Å", "energy_meV_per_magnetic_atom": 0.0}, {"order": "parallel spins", "energy_meV_per_magnetic_atom": 0}]}, "ground_state": {"method": "r²SCAN+U", "program": "dft", "energy_above_hull_meV_per_atom": 2}, "notes_on_the_results": {"notes": ["By their coarse meshes of k-points, the list's energies can be several meV off.", "Spins are opposed in 2/3 of the Mn–Mn pairs at 5.41 Å and in none at 7.05 Å. The spins form alternating (100) layers, 4.7 Å apart.", "This is the lowest state found from four collinear starts. The list's distances and energies, per Mn, are from rougher runs with fewer k-points, on the structure relaxed from parallel spins. With the full k-points, and relaxed only where that promised a gain, this state lies 2.2 meV per Mn below parallel spins. Relaxing this order promised next to no gain, so its structure is the one to which the parallel start relaxed."]}}